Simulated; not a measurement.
{"formula": "Ra2YIrO6", "space_group": "Fm-3m", "property": "magnetocrystalline anisotropy and orbital moments", "method": {"name": "r²SCAN with spin–orbit coupling, by second variation with a local stand-in for r²SCAN's exchange–correlation kernel in the spins' response", "program": "dft", "known_error": "On 20 ferromagnetic metals in our tests, given their measured structures and orders, it had the measured easy direction for 15 and the anisotropy constant within a factor of two for 10, but another order can reverse its sign."}, "notes": ["These values belong to the calculated collinear order, which may well not be the real one, and another order would have others.", "The finest k-mesh has 343 points, with 91 empty bands and a smearing of 0.1 eV.", "By its cubic symmetry the crystal has no anisotropy of second order.", "The remaining notes are on the crystal's structure and ground state.", "Nearly all the compounds of Ra from which the hull is built are copies of like elements' compounds, so a missing competing phase is likelier than usual.", "Without a U, r²SCAN can turn an insulating oxide or halide with moments into a metal.", "The magnetic orders were compared without spin–orbit coupling, which is strong on Ir, and can change which is lowest.", "r²SCAN can give a metal moments that are too large, or that the real one lacks, and can choose the wrong order."], "caution": "The crystal's structure or ground state is in some doubt; see the notes after the results.", "values": {"anisotropy_constant_MJ_per_m3": null}, "structure": {"cell": {"a": 8.441}, "sites": [["Ra", "8c", 0.25, 0.25, 0.25], ["Y", "4a", 0, 0, 0], ["Ir", "4b", 0.5, 0.5, 0.5], ["O", "24e", 0.2654, 0, 0]], "relaxed_in": "r²SCAN", "starting_structure": "a guess, made by putting other elements into another crystal's structure, with its cell estimated from like compounds, by learned potentials and a fit to DFT's volumes"}, "ground_state": {"method": "r²SCAN", "program": "dft", "energy_above_hull_meV_per_atom": 0, "magnetic_order": "ferromagnetic"}, "notes_on_the_results": {"notes": ["None of the figures below is given as a value, since it is an oxide or a halide that comes out as a metal, which is often false and then spoils the anisotropy.", "Spin–orbit coupling is added to the collinear state by second variation. In r²SCAN the spin moments within atomic spheres are Ir 0.84, O 0.13 μB. The net spin moment gives μ₀M = 0.16 T.", "Orbital moments within atomic spheres, in second variation, with the spins along a, and positive where parallel to the atom's spin: Ir 0.204; O 0.017 μB.", "The remaining notes are on the crystal's structure and ground state.", "The Ir ions lie on a symmetry axis and, by a rough count from the net moment, may have their d level partly filled. Uniform strains that split it led to no clearly lower state, but no run started from a Jahn–Teller distortion that alternates from ion to ion. So r²SCAN could have missed a gap that needs such a distortion, or an order of the orbitals or charges.", "By the formula's charges, its Ir has four 5d electrons, and in an octahedron spin–orbit coupling usually leaves such an ion with no moment (J = 0). So the real crystal may well have no moments on Ir, and no order of them. In our tests K₂OsBr₆ and Ba₂YIrO₆ kept their moments even with the coupling, though both are really non-magnetic (Warzanowski et al., doi:10.1103/PhysRevB.108.125120, 2023; and Hammerath et al., arXiv:1707.06027, 2017)."]}, "run_times": {"this_property": ["r²SCAN single point with force-theorem magnetic anisotropy (10 atoms, 7×7×7 k-mesh, spin-polarised): 85 s on 4 vCPUs (Intel Xeon)."]}}